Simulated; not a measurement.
{"property": "adsorption energy", "adsorbate": "ClF3", "adsorbate_name": "chlorine trifluoride", "adsorbate_formula": "ClF3", "surface": "bare rutile TiO₂(110)", "series": ["Adsorption of fluorinating gases on bare rutile TiO₂(110), changing the gas", "Adsorption of the compounds MF3 on bare rutile TiO₂(110), changing the central atom M", "Adsorption of ClF3 on rutile TiO₂(110), changing how the surface is ended"], "definition": "The energy of the slab with one adsorbate, less those of the relaxed clean slab and the free adsorbate, so that a negative one means binding. It has no zero-point, thermal or spin–orbit term.", "method": "Plane-wave PAW DFT, with a dipole correction and Gaussian smearing of 0.01 eV, extrapolated to none. r²SCAN+rVV10 relaxed the slabs at a cutoff of 570 eV with a shifted 2×2 mesh. rev-vdW-DF2, RPBE-D3, HSE06-D3 and ωB97M-V are self-consistent single points on those structures, at 510 eV (570 for ωB97M-V). D3 is the dftd3 library's, with zero damping for RPBE and Becke–Johnson damping for HSE06. The free adsorbate is in a box, at Γ. The DFT code's cutoffs are the middle of a smooth edge, and its single points have its search for lower electronic states. The slab's runs have no spin, and that with the adsorbate was tested for a magnetic state.", "slab": "The slab was cut from the bulk crystal, with 3 trilayers, of which the lowest is held. Its back has split water, which stands in for the crystal below. Its cell has 78 O, 12 H and 36 Ti, and one adsorbate on one side, which is 0.87 per nm².", "search": "The learned potential PET-MAD with D3 and another learned potential proposed poses from 208 starts and 48 further moves. DFT took a few steps in 12 trials, and went on to relax 4. The search was for the whole molecule, and didn't look for its reactions, whose products may lie much lower. Starts were put in contact, so a barrier may lie between the gas and a structure here.", "known_errors": "Against 25 measured energies of small molecules on bare MgO, TiO₂ and ZnO, r²SCAN+rVV10 passed our check. It missed them by 0.12 eV on average (20% of their mean), always binding too strongly, and changes between like cases by 0.08 eV (23%). The other methods' errors in the energies were 9% in rev-vdW-DF2, 17% in RPBE-D3, 24% in HSE06-D3 and 19% in ωB97M-V. None of those adsorbates had Cl or F, so this case counts as unchecked. In 76 adsorptions of molecules on silicon and, less often, its oxide and nitride, mostly weak ones, the mean differences from our values corrected to CCSD(T) were 8% (0.05 eV) for r²SCAN+rVV10, 10% for rev-vdW-DF2, 12% for ωB97M-V, 15% for RPBE-D3 and 17% for HSE06-D3. In 70 random cases, two searches that were at least as thorough as this one differed by over 0.05 eV in five (by up to 1.2 eV, or about 50%), and in a sixth only one of them found a minimum with the molecule whole. So a lower structure is missed in a few per cent or more. In 25 cases, 1.3 to 2 times the area moved the energy by 0.02 eV on average (1%), and 0.19 at most. In 27 cases on nine crystalline faces, a slab half as thick again moved it by 0.01 eV on average (1%) and 0.08 at most, but on rutile TiO₂(110) the thickness moved it by up to 0.3 eV (12%).", "notes": ["Binding on this face swings with the number of layers. On the bare slab, split water is bound about 0.1 eV (8%) more strongly than the mean for six and seven layers, and NH₃ within 2% of it. The slab's highest filled level lies in its lower half, about 0.3 eV inside the upper half's gap."], "adsorption_energy_eV": {"r²SCAN+rVV10": -0.93, "rev-vdW-DF2": -0.76, "RPBE-D3": -0.49, "HSE06-D3": -0.71, "ωB97M-V": -0.74}, "agreement": "The 5 functionals agree on the sign. They span 0.44 eV, or 47% of r²SCAN+rVV10's value.", "lower_product_from_another_start": {"about": "So in r²SCAN+rVV10 the whole adsorbate is at best metastable. The barrier to this wasn't calculated and may be high, and other products may lie lower.", "binding": "It is split into ClF2 (bonded to the surface's O) and F (bonded to the surface's Ti). Within the adsorbate 1 Cl–F bond opened.", "energy_from_the_same_zero_eV": {"r²SCAN+rVV10": -1.84, "rev-vdW-DF2": -1.62, "RPBE-D3": -1.42, "HSE06-D3": -1.79, "ωB97M-V": -1.84}}, "log10_of_the_desorption_rate_per_s": {"about": "Only an estimate, which takes the binding energy for the barrier. Its prefactor of 1e16 per second is assumed, and could be off by two or three powers of ten. Each 0.1 eV of error in the energy is about another, and r²SCAN+rVV10 mostly binds too strongly, so the true rate is probably higher, and may lie outside the range. A reaction may come first.", "150 °C": {"r²SCAN+rVV10": 5, "range_over_the_functionals": [5, 10]}, "300 °C": {"r²SCAN+rVV10": 8, "range_over_the_functionals": [8, 12]}}, "in_r²SCAN+rVV10": {"geometry": {"about": "A bond here is a distance within 0.4 Å of the sum of two covalent radii, or 0.3 Å with H.", "binding": "1 of its F is bonded to 1 Ti of the surface.", "bonds_to_the_surface": {"adsorbate F (which had bonds to 1 Cl) to surface Ti (which had bonds to 5 O)": {"ang": [2.06], "bond_index_ICOBI": [0.3]}}, "height_of_its_lowest_F_over_the_outermost_O_ang": 0.76, "its_most_changed_bonds_free_and_adsorbed_ang": {"Cl–F": [[1.713, 1.914], [1.713, 1.663], [1.614, 1.629]]}, "largest_move_in_the_slab_but_for_H_ang": {"Ti": 0.15}, "shortest_distance_to_its_periodic_images_ang": 7.83}, "parts_of_the_energy_eV": {"straining_the_slab": 0.3, "straining_the_adsorbate": 0.3, "joining_the_two_in_those_shapes": -1.53}, "rVV10's_term_within_the_whole_eV": -0.29, "bader_charges_e": {"net_on_the_adsorbate's_atoms": -0.08, "at_its_closest_bonds_before_and_after": {"adsorbate F (which had bonds to 1 Cl)": [-0.47, -0.57], "surface Ti (which had bonds to 5 O)": [2.33, 2.38]}}, "dipole_of_the_free_adsorbate_debye": 0.57, "shift_of_the_vacuum_level_on_adsorption_eV": -0.17, "vibrations": {"about": "Harmonic and unscaled. The slab is fixed but for atoms bonded to the adsorbate (unless 6.5 or more times as heavy as their partner), so some modes are partly the slab's. The zero-point change is with all of it fixed. The adsorbed list has only modes with over 12% of their kinetic energy on the adsorbate. Modes against the surface are rough, and those under 100 cm⁻¹ aren't listed.", "free_per_cm": [741, 699, 522, 418, 326, 309], "adsorbed_per_cm": [685, 664, 452, 387, 366, 349, 328, 310, 183, 154, 107], "change_of_zero_point_energy_on_adsorption_eV": 0.03}, "other_relaxed_structures": [{"binding": "1 of its F is bonded to 1 Ti of the surface.", "closest_bonds": ["adsorbate F (which had bonds to 1 Cl) to surface Ti (which had bonds to 5 O), 2.18 Å"], "energy_from_the_same_zero_eV": -0.8}], "structure": {"about": "In Å, from the slab's nearest atom, with z along the outward normal.", "cell_ang": [[10.972, 0.0, 0.0], [3.312, 10.46, 0.0], [0.0, 0.0, 31.0]], "adsorbate": ["Cl 0.87 1.58 2.69", "F 1.71 2.89 3.28", "F 0.93 0.84 4.14", "F -0.02 0.01 2.06"], "nearest_atoms_of_the_slab": ["Ti 0.00 0.00 0.00", "O 0.53 1.95 0.32", "O -0.49 -1.82 0.12", "O -1.94 0.16 0.13", "O 1.94 -0.05 0.10", "O 0.44 4.45 1.30", "Ti 2.42 1.79 -0.16", "O 1.90 -2.53 1.29", "O -1.90 2.66 1.30", "O 2.86 3.66 0.20", "Ti -0.74 3.57 0.22", "Ti -2.41 -1.68 -0.15", "Ti 1.66 5.29 0.24"]}}, "orbital_levels_from_the_vacuum_eV": {"about": "A thin slab's edges differ from a thick crystal's, and may be those of either face. An empty level within 1.2 eV of the vacuum is left out.", "r²SCAN+rVV10": {"clean_slab_over_the_whole_zone": {"highest_filled": -7.53, "lowest_empty": -5.3}, "free_adsorbate": {"highest_filled": -8.42, "lowest_empty": -4.98}, "clean_slab_on_the_mesh": {"highest_filled": -7.59, "lowest_empty": -5.22}, "with_the_adsorbate_on_the_mesh": {"highest_filled": -7.42, "lowest_empty": -5.32, "shares_of_those_on_the_adsorbate": [0.0, 0.84]}}, "HSE06": {"clean_slab_over_the_whole_zone": {"highest_filled": -8.26, "lowest_empty": -4.88}, "free_adsorbate": {"highest_filled": -9.54, "lowest_empty": -4.42}, "clean_slab_on_the_mesh": {"highest_filled": -8.33, "lowest_empty": -4.82}, "with_the_adsorbate_on_the_mesh": {"highest_filled": -8.12, "lowest_empty": -4.86, "shares_of_those_on_the_adsorbate": [0.0, 0.85]}}}, "runs_below": "They are those on the slab with its adsorbate, and any that ran out of memory. The references' had like inputs, and are left out with their warnings. The first steps were stopped after six on purpose, which the DFT code can call a failure.", "run_times": ["relaxations with a learned potential, and not DFT (130 atoms): 40 s on one shared H100.", "search for poses with the learned potential PET-MAD-S 1.6.0 and D3 (130 atoms): 1,594 s on 16 vCPUs (AMD EPYC).", "r²SCAN+rVV10 first steps from several poses in the DFT code, 4 runs (130 atoms): 532 to 1,067 s each on 8 vCPUs (AMD EPYC, Intel Xeon).", "r²SCAN+rVV10 relaxation, 4 runs (130 atoms): 275 to 2,590 s each on 8 vCPUs (AMD EPYC, Intel Xeon).", "r²SCAN+rVV10 forces at displaced structures, for vibrations, in the DFT code (130 atoms): 7,771 s on 8 vCPUs (Intel Xeon).", "r²SCAN+rVV10 single point, 3 runs (130 atoms): 374 to 584 s each on 16 vCPUs (AMD EPYC, Intel Xeon).", "rev-vdW-DF2 and RPBE single points, 2 runs (130 atoms): 242 to 388 s each on 8 vCPUs (Intel Xeon).", "HSE06 single point, 2 runs (130 atoms): 929 to 3,306 s each on 16 vCPUs (AMD EPYC, Intel Xeon).", "run in the DFT code that needed more memory, 2 runs: 1,845 to 1,914 s each on 16 vCPUs (AMD EPYC).", "ωB97M-V single point, 2 runs (130 atoms): 1,592 to 1,648 s each on 32 vCPUs (AMD EPYC)."]}